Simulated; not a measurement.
{"material": "Zr₂Ga on Ge(110)", "family": "metallic compounds on silicon and germanium", "design": {"semiconductor": "Ge", "face": "(110)", "contact": "Zr2Ga"}, "name": "Zr₂Ga on Ge(110)", "semiconductor": "Ge", "semiconductor_face": "(110)", "contact": "Zr2Ga", "contact_structure": "relaxed from COD 1524521", "contact_space_group": "I4/mcm", "spin": "none, so any magnetic order is left out", "terminating_element": null, "segregated_element": null, "method": "Periodic cells of alternating semiconductor and contact, each with two interfaces and its own orientation of the contact, which takes the strain. The learned potential PET-MAD chose each cell's endings and arrangement. Our DFT code then relaxed all but the semiconductor's middle in r²SCAN (PAW, 480 eV). A barrier joins r²SCAN's Fermi level to the bulk's HSE06 band edges through the electrostatic potential in that middle, with spin–orbit coupling in the valence edge. It and the interface energy are means of the cell's two interfaces. The interface energy is against the bulk semiconductor and the strained contact, whose strain energy is the learned potential's, at the chemical potentials given, which are in the middle of any range that is left free, and against the pure element for any added atoms. That with no reservoir has each cell at the potentials that favour it least, of those that the two crystals allow. A relaxation has settled once its forces are under 0.12 eV/Å and the next step promises under 0.03 eV, or once they are under 0.35 eV/Å and two steps have gained under 0.03 eV.", "check_against_measurements": {"summary": "This method failed its comparison with measurements on such contacts. Against published barriers of 12 compound contacts on Si and Ge, half of them sputtered nitrides and most with one reading, it was 0.30 eV off (root mean square). The difference between two contacts was 0.36 eV off, which is worse than the 0.26 eV of predicting none, and had the right sign in only 7 of 18 pairs that differ by 0.2 eV or more. Three of the nitrides, including the worst miss, had an amorphous layer at the interface, which the calculation lacks, but it fails without them too. SiGe and interface energies are unchecked. So these values are this method's, and aren't known to be a real contact's.", "properties": {}}, "known_limit": "In the comparison with measurements, six of the seven contacts on Ge whose electron barriers were calculated under 0.35 eV measure 0.49 to 0.60 eV. So a low calculated electron barrier on Ge, or a high one for holes, is probably not a real contact's.", "notes": ["every interface is clean and at 0 K; the search lets the outer 3 to 4 Å of each crystal mix, which for a reactive metal can take up most or all of the contact, as that may be only 11 Å thick", "the search is short and can miss the lowest arrangement, and the barriers have no image lowering or band bending", "the k-mesh is shifted to leave out the zone's centre, so states at a band's very edge aren't sampled; a negative barrier means that the Fermi level lies in the band, and its size is rough", "VASP supplied the band edges' small steps from the k-mesh to the true extrema, and the spin–orbit shift"], "caution": "Some of these results are doubtful; see the notes after them.", "electron_barrier_eV": 0.53, "hole_barrier_eV": 0.12, "hse06_band_gap_eV": 0.65, "interface_energy_J_per_m2": -0.29, "interface_energy_with_no_reservoir_J_per_m2": 0.06, "values_are": "means over the cells", "cells_without_a_result": 0, "barrier_standard_error_eV": 0.08, "barrier_standard_error_is": "from the 0.14 eV by which such a contact's cells usually scatter", "chemical_potentials_against_the_elements_eV": {"Ge": 0.0, "Zr": -0.4, "Ga": -0.81}, "cells": [{"contact_face": "(110)", "contact_strains_percent": [5.8, 4.5], "area_angstrom2": 113.9, "formula": "Ga24Ge127Zr58", "electron_barrier_eV": 0.44, "hole_barrier_eV": 0.21, "interface_energy_J_per_m2": -0.51, "depth_of_the_deepest_atom_whose_bonding_differs_from_the_bulks_angstrom": 4.0, "k_mesh": [6, 2, 1], "largest_force_eV_per_angstrom": 0.096, "relaxation_settled": true, "thickest_mixed_layer_angstrom": 4.8, "contact_atoms": 82, "contact_atoms_over_3.6_angstrom_from_the_semiconductors": 38, "structure_from_the_learned_potential": {"lattice_angstrom": [[0.0, 5.676, 0.0], [-20.067, 0.0, 0.0], [-0.369, 0.37, 39.795]], "species": ["Zr", "Zr", "Zr", "Zr", "Ga", "Ga", "Ga", "Ga", "Ga", "Ga", "Ga", "Ga", "Zr", "Zr", "Zr", "Zr", "Ge", "Ge", "Ge", "Ge", "Ge", "Ge", "Ge", "Zr", "Zr", "Zr", "Zr", "Zr", "Ge", "Ge", "Ge", "Zr", "Zr", "Zr", "Zr", "Ge", "Ge", "Ge", "Ge", "Ge", "Ge", "Ge", "Ge", "Ge", "Ge", "Ge", "Ge", "Ge", "Ge", "Ge", "Ge", "Ge", "Ge", "Ge", "Ge", "Ge", "Ge", "Ge", "Ge", "Ge", "Ge", "Ge", "Ge", "Ge", "Ge", "Ge", "Ge", "Ge", "Ge", "Ge", "Ge", "Ge", "Ge", "Ge", "Ge", "Ge", "Ge", "Ge", "Ge", "Ge", "Ge", "Ge", "Ge", "Ge", "Ge", "Ge", "Ge", "Ge", "Ge", "Ge", "Ge", "Ge", "Ge", "Ge", "Ge", "Ge", "Ge", "Ge", "Ge", "Ge", "Ge", "Ge", "Ge", "Ge", "Ge", "Ge", "Ge", "Ge", "Ge", "Ge", "Ge", "Ge", "Ge", "Ge", "Ge", "Ge", "Ge", "Ge", "Ge", "Ge", "Ge", "Ge", "Ge", "Ge", "Ge", "Ge", "Ge", "Ge", "Ge", "Ge", "Ge", "Ge", "Ge", "Ge", "Ge", "Zr", "Ge", "Ge", "Ge", "Ge", "Ge", "Ge", "Ge", "Zr", "Zr", "Zr", "Ge", "Ge", "Ge", "Ge", "Ge", "Ge", "Zr", "Zr", "Zr", "Zr", "Zr", "Ge", "Ge", "Ge", "Ge", "Zr", "Zr", "Zr", "Zr", "Ga", "Ga", "Ga", "Ga", "Ga", "Ga", "Ga", "Ga", "Zr", "Zr", "Zr", "Zr", "Zr", "Zr", "Zr", "Zr", "Zr", "Zr", "Zr", "Zr", "Zr", "Zr", "Zr", "Zr", "Ga", "Ga", "Ga", "Ga", "Ga", "Ga", "Ga", "Ga", "Zr", "Zr", "Zr", "Zr", "Zr", "Zr", "Zr", "Zr", "Zr", "Zr", "Zr", "Zr"], "cartesian_positions_angstrom": [[-5.444, 2.677, -16.679], [-10.425, 5.645, -16.62], [-15.534, 2.742, -16.164], [-0.352, 5.58, -16.154], [-7.934, 4.156, -15.876], [-12.857, 4.178, -15.596], [-3.007, 4.165, -15.638], [-3.05, 1.237, -15.414], [-7.927, 1.314, -15.533], [-12.824, 1.379, -15.394], [-17.96, 1.304, -15.158], [-17.975, 4.138, -15.145], [-10.284, 2.908, -14.745], [-5.599, 5.371, -14.724], [-0.692, 2.819, -14.384], [-15.138, 5.565, -14.24], [-5.777, 2.451, -14.009], [-10.086, 5.799, -13.889], [-14.404, 2.728, -13.682], [-1.502, 5.798, -13.56], [-7.947, 4.108, -13.444], [-3.554, 3.966, -13.235], [-12.299, 4.253, -13.147], [-19.01, 5.557, -12.811], [-17.053, 2.606, -12.72], [-7.909, 1.326, -12.436], [-3.845, 1.191, -12.316], [-12.061, 1.406, -12.3], [-19.655, 2.844, -11.905], [-16.54, 5.228, -11.844], [-14.67, 1.443, -11.514], [-5.894, 4.04, -11.673], [-9.955, 4.148, -11.582], [-1.782, 4.325, -11.19], [-14.074, 4.226, -10.992], [-1.797, 1.606, -10.358], [-5.951, 1.567, -10.246], [-9.923, 1.589, -10.282], [-17.852, 1.592, -10.144], [-19.852, 5.779, -10.042], [-7.899, 5.504, -10.096], [-4.146, 5.468, -9.993], [-11.81, 5.582, -10.022], [-15.713, 0.392, -9.411], [-14.131, 2.56, -8.298], [-2.0, 2.77, -8.116], [-6.034, 2.788, -8.062], [-10.032, 2.794, -8.087], [-18.107, 2.882, -8.031], [-0.034, 4.295, -8.06], [-12.104, 4.179, -8.036], [-4.014, 4.193, -7.955], [-8.026, 4.252, -8.005], [-16.003, 4.136, -7.927], [-14.047, 1.419, -6.02], [-10.033, 1.419, -6.02], [-6.02, 1.419, -6.02], [-2.007, 1.419, -6.02], [-18.06, 1.419, -6.02], [-12.04, 0.0, -6.02], [-8.027, 0.0, -6.02], [-4.013, 0.0, -6.02], [0.0, 0.0, -6.02], [-16.053, 0.0, -6.02], [-12.04, 4.257, -4.013], [-8.027, 4.257, -4.013], [-4.013, 4.257, -4.013], [0.0, 4.257, -4.013], [-16.053, 4.257, -4.013], [-10.033, 2.838, -4.013], [-6.02, 2.838, -4.013], [-2.007, 2.838, -4.013], [-18.06, 2.838, -4.013], [-14.047, 2.838, -4.013], [-10.033, 1.419, -2.007], [-6.02, 1.419, -2.007], [-2.007, 1.419, -2.007], [-18.06, 1.419, -2.007], [-14.047, 1.419, -2.007], [-8.027, 0.0, -2.007], [-4.013, 0.0, -2.007], [0.0, 0.0, -2.007], [-16.053, 0.0, -2.007], [-12.04, 0.0, -2.007], [-8.027, 4.257, 0.0], [-4.013, 4.257, 0.0], [0.0, 4.257, 0.0], [-16.053, 4.257, 0.0], [-12.04, 4.257, 0.0], [-6.02, 2.838, 0.0], [-2.007, 2.838, 0.0], [-18.06, 2.838, 0.0], [-14.047, 2.838, 0.0], [-10.033, 2.838, 0.0], [-6.02, 1.419, 2.007], [-2.007, 1.419, 2.007], [-18.06, 1.419, 2.007], [-14.047, 1.419, 2.007], [-10.033, 1.419, 2.007], [-4.013, 0.0, 2.007], [0.0, 0.0, 2.007], [-16.053, 0.0, 2.007], [-12.04, 0.0, 2.007], [-8.027, 0.0, 2.007], [-4.013, 4.257, 4.013], [0.0, 4.257, 4.013], [-16.053, 4.257, 4.013], [-12.04, 4.257, 4.013], [-8.027, 4.257, 4.013], [-2.007, 2.838, 4.013], [-18.06, 2.838, 4.013], [-14.047, 2.838, 4.013], [-10.033, 2.838, 4.013], [-6.02, 2.838, 4.013], [-2.007, 1.419, 6.02], [-18.06, 1.419, 6.02], [-14.047, 1.419, 6.02], [-10.033, 1.419, 6.02], [-6.02, 1.419, 6.02], [0.0, 0.0, 6.02], [-16.053, 0.0, 6.02], [-12.04, 0.0, 6.02], [-8.027, 0.0, 6.02], [-4.013, 0.0, 6.02], [-20.293, 4.61, 8.228], [-12.02, 4.25, 8.015], [-4.053, 4.234, 8.083], [-8.051, 4.444, 8.102], [-16.092, 4.265, 8.108], [-14.068, 2.845, 8.094], [-9.961, 2.82, 8.157], [-6.275, 2.768, 8.077], [-1.902, 2.832, 8.057], [-1.929, -0.286, 9.881], [-17.62, 2.25, 8.345], [-4.131, 1.386, 8.856], [-6.868, 6.101, 9.623], [-19.295, 3.089, 9.934], [-16.722, 6.041, 9.833], [-12.058, 5.896, 9.882], [-8.819, 1.852, 10.272], [-14.615, 1.745, 10.3], [-11.576, 3.505, 10.801], [-4.689, 4.768, 10.874], [-1.943, 2.39, 10.955], [-14.478, 4.516, 11.081], [-20.012, 6.097, 11.59], [-4.851, 2.029, 11.497], [-7.122, 3.372, 11.5], [-2.527, 5.246, 12.493], [-16.841, 3.074, 11.61], [-10.196, 5.866, 11.727], [-12.698, 1.47, 12.283], [-19.305, 3.082, 12.74], [-7.515, 5.973, 12.514], [-17.504, 5.879, 12.579], [-9.587, 3.116, 12.733], [-12.44, 4.167, 13.172], [-4.944, 5.834, 13.419], [-14.95, 5.959, 13.458], [-1.797, 2.997, 13.629], [-5.817, 3.052, 14.064], [-0.681, 5.913, 14.348], [-15.801, 3.116, 14.19], [-10.729, 5.962, 14.447], [-18.301, 1.683, 15.07], [-18.293, 4.498, 15.073], [-8.292, 1.721, 14.952], [-8.284, 4.516, 14.961], [-13.379, 1.65, 15.153], [-3.28, 1.612, 15.249], [-3.244, 4.494, 15.268], [-13.46, 4.625, 15.423], [-10.892, 3.108, 15.765], [-5.856, 5.943, 15.941], [-15.933, 5.95, 16.067], [-0.674, 3.076, 16.11], [-12.338, 6.046, 17.479], [-7.291, 3.125, 17.287], [-2.22, 5.91, 17.472], [-17.393, 3.079, 17.482], [-14.395, 3.02, 17.467], [-9.266, 5.938, 17.326], [-4.273, 3.069, 17.45], [-19.244, 5.923, 17.486], [-10.864, 3.142, 18.83], [-5.772, 5.92, 18.86], [-0.715, 3.101, 19.036], [-15.881, 5.973, 19.036], [-13.377, 4.562, 19.753], [-8.317, 1.725, 19.546], [-3.23, 4.47, 19.764], [-18.332, 1.681, 19.881], [-13.375, 1.697, 19.772], [-8.317, 4.5, 19.601], [-3.222, 1.692, 19.732], [-18.324, 4.52, 19.878], [-15.848, 3.108, 20.655], [-10.82, 5.982, 20.392], [-5.798, 3.067, 20.374], [-0.752, 5.931, 20.652], [-12.344, 3.094, 22.017], [-7.352, 6.025, 21.853], [-2.273, 3.004, 22.143], [-17.379, 5.936, 22.256], [-14.334, 6.033, 22.146], [-9.291, 3.018, 21.887], [-4.289, 5.961, 21.977], [-19.278, 3.094, 22.255]]}, "structure_relaxed_in_r2scan": {"lattice_angstrom": [[0.0, 5.676, 0.0], [-20.067, 0.0, 0.0], [-0.379, 0.403, 39.688]], "species": ["Zr", "Zr", "Zr", "Zr", "Ga", "Ga", "Ga", "Ga", "Ga", "Ga", "Ga", "Ga", "Zr", "Zr", "Zr", "Zr", "Ge", "Ge", "Ge", "Ge", "Ge", "Ge", "Ge", "Zr", "Zr", "Zr", "Zr", "Zr", "Ge", "Ge", "Ge", "Zr", "Zr", "Zr", "Zr", "Ge", "Ge", "Ge", "Ge", "Ge", "Ge", "Ge", "Ge", "Ge", "Ge", "Ge", "Ge", "Ge", "Ge", "Ge", "Ge", "Ge", "Ge", "Ge", "Ge", "Ge", "Ge", "Ge", "Ge", "Ge", "Ge", "Ge", "Ge", "Ge", "Ge", "Ge", "Ge", "Ge", "Ge", "Ge", "Ge", "Ge", "Ge", "Ge", "Ge", "Ge", "Ge", "Ge", "Ge", "Ge", "Ge", "Ge", "Ge", "Ge", "Ge", "Ge", "Ge", "Ge", "Ge", "Ge", "Ge", "Ge", "Ge", "Ge", "Ge", "Ge", "Ge", "Ge", "Ge", "Ge", "Ge", "Ge", "Ge", "Ge", "Ge", "Ge", "Ge", "Ge", "Ge", "Ge", "Ge", "Ge", "Ge", "Ge", "Ge", "Ge", "Ge", "Ge", "Ge", "Ge", "Ge", "Ge", "Ge", "Ge", "Ge", "Ge", "Ge", "Ge", "Ge", "Ge", "Ge", "Ge", "Ge", "Ge", "Ge", "Zr", "Ge", "Ge", "Ge", "Ge", "Ge", "Ge", "Ge", "Zr", "Zr", "Zr", "Ge", "Ge", "Ge", "Ge", "Ge", "Ge", "Zr", "Zr", "Zr", "Zr", "Zr", "Ge", "Ge", "Ge", "Ge", "Zr", "Zr", "Zr", "Zr", "Ga", "Ga", "Ga", "Ga", "Ga", "Ga", "Ga", "Ga", "Zr", "Zr", "Zr", "Zr", "Zr", "Zr", "Zr", "Zr", "Zr", "Zr", "Zr", "Zr", "Zr", "Zr", "Zr", "Zr", "Ga", "Ga", "Ga", "Ga", "Ga", "Ga", "Ga", "Ga", "Zr", "Zr", "Zr", "Zr", "Zr", "Zr", "Zr", "Zr", "Zr", "Zr", "Zr", "Zr"], "cartesian_positions_angstrom": [[-5.43, 2.684, -16.604], [-10.468, 5.598, -16.55], [-15.581, 2.723, -16.13], [-0.35, 5.552, -16.141], [-7.95, 4.141, -15.842], [-12.893, 4.128, -15.546], [-2.991, 4.173, -15.603], [-3.053, 1.216, -15.416], [-7.946, 1.29, -15.523], [-12.868, 1.335, -15.42], [-17.98, 1.275, -15.146], [-17.998, 4.115, -15.121], [-10.305, 2.897, -14.715], [-5.612, 5.375, -14.706], [-0.625, 2.745, -14.407], [-15.216, 5.588, -14.259], [-5.81, 2.471, -13.92], [-10.076, 5.778, -13.814], [-14.398, 2.715, -13.678], [-1.513, 5.753, -13.571], [-7.937, 4.088, -13.399], [-3.662, 3.998, -13.205], [-12.263, 4.17, -13.091], [-19.024, 5.52, -12.82], [-17.059, 2.597, -12.734], [-7.905, 1.307, -12.383], [-3.856, 1.187, -12.299], [-12.1, 1.309, -12.24], [-19.669, 2.794, -11.902], [-16.555, 5.2, -11.859], [-14.695, 1.438, -11.49], [-5.951, 4.039, -11.557], [-9.919, 4.084, -11.537], [-1.843, 4.213, -11.227], [-14.115, 4.218, -10.985], [-1.909, 1.546, -10.243], [-5.966, 1.525, -10.23], [-9.955, 1.567, -10.222], [-17.965, 1.536, -10.136], [-19.944, 5.725, -10.064], [-7.977, 5.55, -10.028], [-4.044, 5.556, -9.933], [-11.832, 5.547, -9.988], [-15.784, 0.409, -9.424], [-14.104, 2.535, -8.314], [-1.995, 2.794, -8.072], [-6.039, 2.796, -8.077], [-10.042, 2.818, -8.064], [-18.096, 2.879, -8.04], [-0.018, 4.298, -8.056], [-12.112, 4.168, -7.999], [-4.02, 4.189, -7.95], [-8.034, 4.246, -7.979], [-15.974, 4.132, -7.947], [-14.047, 1.419, -6.02], [-10.033, 1.419, -6.02], [-6.02, 1.419, -6.02], [-2.007, 1.419, -6.02], [-18.06, 1.419, -6.02], [-12.04, 0.0, -6.02], [-8.027, 0.0, -6.02], [-4.013, 0.0, -6.02], [0.0, 0.0, -6.02], [-16.053, 0.0, -6.02], [-12.04, 4.257, -4.013], [-8.027, 4.257, -4.013], [-4.013, 4.257, -4.013], [0.0, 4.257, -4.013], [-16.053, 4.257, -4.013], [-10.033, 2.838, -4.013], [-6.02, 2.838, -4.013], [-2.007, 2.838, -4.013], [-18.06, 2.838, -4.013], [-14.047, 2.838, -4.013], [-10.033, 1.419, -2.007], [-6.02, 1.419, -2.007], [-2.007, 1.419, -2.007], [-18.06, 1.419, -2.007], [-14.047, 1.419, -2.007], [-8.027, 0.0, -2.007], [-4.013, 0.0, -2.007], [0.0, 0.0, -2.007], [-16.053, 0.0, -2.007], [-12.04, 0.0, -2.007], [-8.027, 4.257, 0.0], [-4.013, 4.257, 0.0], [0.0, 4.257, 0.0], [-16.053, 4.257, 0.0], [-12.04, 4.257, 0.0], [-6.02, 2.838, 0.0], [-2.007, 2.838, 0.0], [-18.06, 2.838, 0.0], [-14.047, 2.838, 0.0], [-10.033, 2.838, 0.0], [-6.02, 1.419, 2.007], [-2.007, 1.419, 2.007], [-18.06, 1.419, 2.007], [-14.047, 1.419, 2.007], [-10.033, 1.419, 2.007], [-4.013, 0.0, 2.007], [0.0, 0.0, 2.007], [-16.053, 0.0, 2.007], [-12.04, 0.0, 2.007], [-8.027, 0.0, 2.007], [-4.013, 4.257, 4.013], [0.0, 4.257, 4.013], [-16.053, 4.257, 4.013], [-12.04, 4.257, 4.013], [-8.027, 4.257, 4.013], [-2.007, 2.838, 4.013], [-18.06, 2.838, 4.013], [-14.047, 2.838, 4.013], [-10.033, 2.838, 4.013], [-6.02, 2.838, 4.013], [-2.007, 1.419, 6.02], [-18.06, 1.419, 6.02], [-14.047, 1.419, 6.02], [-10.033, 1.419, 6.02], [-6.02, 1.419, 6.02], [0.0, 0.0, 6.02], [-16.053, 0.0, 6.02], [-12.04, 0.0, 6.02], [-8.027, 0.0, 6.02], [-4.013, 0.0, 6.02], [-20.311, 4.577, 8.232], [-11.985, 4.251, 8.044], [-4.026, 4.242, 8.09], [-8.002, 4.423, 8.087], [-16.077, 4.275, 8.108], [-14.044, 2.856, 8.08], [-9.899, 2.818, 8.131], [-6.203, 2.796, 8.048], [-1.91, 2.831, 8.052], [-1.898, -0.236, 9.886], [-17.606, 2.261, 8.325], [-4.083, 1.333, 8.817], [-6.846, 6.092, 9.588], [-19.267, 3.044, 9.944], [-16.719, 6.059, 9.839], [-12.06, 5.94, 9.882], [-8.801, 1.824, 10.229], [-14.597, 1.725, 10.238], [-11.648, 3.528, 10.828], [-4.732, 4.756, 10.856], [-1.957, 2.434, 10.923], [-14.465, 4.529, 11.12], [-20.045, 6.134, 11.596], [-4.911, 2.004, 11.473], [-7.14, 3.386, 11.475], [-2.533, 5.232, 12.47], [-16.839, 3.018, 11.598], [-10.201, 5.897, 11.712], [-12.707, 1.481, 12.298], [-19.326, 3.14, 12.741], [-7.517, 6.001, 12.509], [-17.538, 5.922, 12.583], [-9.572, 3.147, 12.721], [-12.379, 4.184, 13.194], [-4.946, 5.845, 13.412], [-14.978, 5.991, 13.447], [-1.846, 3.067, 13.596], [-5.875, 3.073, 14.057], [-0.73, 5.962, 14.367], [-15.868, 3.132, 14.194], [-10.726, 6.003, 14.446], [-18.346, 1.704, 15.044], [-18.342, 4.549, 15.05], [-8.318, 1.748, 14.931], [-8.302, 4.534, 14.94], [-13.403, 1.666, 15.175], [-3.298, 1.672, 15.24], [-3.301, 4.535, 15.271], [-13.518, 4.594, 15.395], [-10.88, 3.147, 15.713], [-5.906, 5.988, 15.908], [-15.975, 5.965, 16.025], [-0.672, 3.139, 16.07], [-12.382, 5.989, 17.459], [-7.346, 3.128, 17.248], [-2.263, 5.944, 17.441], [-17.445, 3.122, 17.42], [-14.452, 3.056, 17.446], [-9.269, 5.949, 17.28], [-4.334, 3.092, 17.434], [-19.262, 5.935, 17.462], [-10.891, 3.157, 18.774], [-5.816, 5.948, 18.786], [-0.726, 3.109, 18.947], [-15.934, 5.928, 18.944], [-13.414, 4.549, 19.693], [-8.355, 1.732, 19.503], [-3.241, 4.484, 19.692], [-18.351, 1.701, 19.806], [-13.414, 1.685, 19.704], [-8.344, 4.509, 19.548], [-3.238, 1.717, 19.668], [-18.368, 4.521, 19.817], [-15.892, 3.149, 20.621], [-10.844, 5.947, 20.4], [-5.816, 3.094, 20.394], [-0.769, 5.941, 20.61], [-12.389, 3.117, 21.933], [-7.354, 6.027, 21.777], [-2.296, 3.047, 22.057], [-17.415, 5.938, 22.166], [-14.369, 5.993, 22.058], [-9.322, 3.045, 21.816], [-4.291, 5.962, 21.874], [-19.288, 3.102, 22.17]]}}, {"contact_face": "(110)", "contact_strains_percent": [6.5, 3.8], "area_angstrom2": 113.9, "formula": "Ga24Ge124Zr59", "electron_barrier_eV": 0.49, "hole_barrier_eV": 0.16, "interface_energy_J_per_m2": -0.31, "rough_electron_barriers_at_the_semiconductors_upper_and_lower_faces_from_the_field_in_its_middle_eV": [0.44, 0.54], "depth_of_the_deepest_atom_whose_bonding_differs_from_the_bulks_angstrom": 4.3, "k_mesh": [6, 2, 1], "largest_force_eV_per_angstrom": 0.07, "relaxation_settled": true, "thickest_mixed_layer_angstrom": 3.8, "contact_atoms": 83, "contact_atoms_over_3.6_angstrom_from_the_semiconductors": 42, "structure_from_the_learned_potential": {"lattice_angstrom": [[0.0, 5.676, 0.0], [-20.067, 0.0, 0.0], [5.156, 1.97, 39.791]], "species": ["Zr", "Zr", "Zr", "Zr", "Ga", "Ga", "Ga", "Ga", "Ga", "Ga", "Ga", "Ga", "Zr", "Zr", "Zr", "Zr", "Ge", "Zr", "Zr", "Ge", "Zr", "Zr", "Ge", "Zr", "Ge", "Zr", "Ge", "Ge", "Ge", "Ge", "Zr", "Ge", "Zr", "Ge", "Ge", "Zr", "Ge", "Ge", "Ge", "Ge", "Ge", "Ge", "Ge", "Ge", "Ge", "Ge", "Ge", "Ge", "Ge", "Ge", "Ge", "Ge", "Ge", "Ge", "Ge", "Ge", "Ge", "Ge", "Ge", "Ge", "Ge", "Ge", "Ge", "Ge", "Ge", "Ge", "Ge", "Ge", "Ge", "Ge", "Ge", "Ge", "Ge", "Ge", "Ge", "Ge", "Ge", "Ge", "Ge", "Ge", "Ge", "Ge", "Ge", "Ge", "Ge", "Ge", "Ge", "Ge", "Ge", "Ge", "Ge", "Ge", "Ge", "Ge", "Ge", "Ge", "Ge", "Ge", "Ge", "Ge", "Ge", "Ge", "Ge", "Ge", "Ge", "Ge", "Ge", "Ge", "Ge", "Ge", "Ge", "Ge", "Ge", "Ge", "Ge", "Ge", "Ge", "Ge", "Ge", "Ge", "Ge", "Ge", "Ge", "Ge", "Ge", "Ge", "Ge", "Ge", "Ge", "Ge", "Ge", "Ge", "Ge", "Ge", "Zr", "Ge", "Ge", "Ge", "Ge", "Zr", "Ge", "Ge", "Zr", "Zr", "Ge", "Ge", "Ge", "Ge", "Ge", "Ge", "Ge", "Zr", "Zr", "Zr", "Zr", "Zr", "Zr", "Ge", "Ge", "Zr", "Zr", "Zr", "Zr", "Ga", "Ga", "Ga", "Ga", "Ga", "Ga", "Ga", "Ga", "Zr", "Zr", "Zr", "Zr", "Zr", "Zr", "Zr", "Zr", "Zr", "Zr", "Zr", "Zr", "Zr", "Zr", "Zr", "Zr", "Ga", "Ga", "Ga", "Ga", "Ga", "Ga", "Ga", "Ga", "Zr", "Zr", "Zr", "Zr", "Zr", "Zr", "Zr", "Zr", "Zr", "Zr", "Zr", "Zr"], "cartesian_positions_angstrom": [[-8.943, 3.802, -16.535], [-18.89, 3.869, -16.404], [-3.972, 0.931, -16.283], [-13.902, 1.034, -16.353], [-11.507, 5.295, -15.566], [-16.415, 2.466, -15.597], [-1.484, 5.241, -15.527], [-8.938, 0.965, -15.445], [-13.818, 3.811, -15.473], [-3.946, 3.781, -15.362], [-6.491, 2.266, -15.343], [-18.908, 1.044, -15.267], [-16.163, 5.282, -14.917], [-6.482, 5.13, -14.801], [-1.484, 2.346, -14.791], [-11.364, 2.489, -14.636], [-8.987, 3.984, -13.859], [-18.134, 3.496, -13.451], [-14.902, 2.194, -13.181], [-10.596, 0.39, -13.125], [-3.064, 5.375, -13.05], [-13.117, 5.218, -13.028], [-0.614, 4.32, -13.096], [-5.134, 2.502, -12.85], [-17.431, 0.798, -12.826], [-8.12, 1.256, -12.536], [-5.562, 5.419, -12.298], [-2.525, 2.507, -12.205], [-15.701, 4.551, -12.18], [-12.445, 2.6, -12.081], [-20.03, 1.165, -12.1], [-7.421, 3.856, -11.825], [-10.217, 4.048, -11.397], [-19.343, 3.844, -10.944], [-14.205, 1.45, -10.366], [-17.015, 2.455, -10.588], [-10.176, 1.447, -10.273], [-5.841, 1.574, -10.17], [-12.222, 5.567, -10.171], [-1.83, 1.354, -10.06], [-3.923, 5.599, -10.136], [-7.957, 0.049, -9.974], [-16.408, 5.497, -9.956], [-19.169, 0.369, -9.654], [-14.027, 2.745, -8.14], [-19.966, 4.306, -8.001], [-10.046, 2.791, -8.115], [-1.961, 2.864, -8.075], [-18.089, 2.734, -8.043], [-12.072, 4.246, -8.072], [-3.991, 4.253, -8.063], [-5.998, 2.838, -8.038], [-8.025, 4.234, -8.011], [-16.032, 4.15, -7.957], [-14.047, 1.419, -6.02], [-10.033, 1.419, -6.02], [-6.02, 1.419, -6.02], [-2.007, 1.419, -6.02], [-18.06, 1.419, -6.02], [-12.04, 0.0, -6.02], [-8.027, 0.0, -6.02], [-4.013, 0.0, -6.02], [0.0, 0.0, -6.02], [-16.053, 0.0, -6.02], [-12.04, 4.257, -4.013], [-8.027, 4.257, -4.013], [-4.013, 4.257, -4.013], [0.0, 4.257, -4.013], [-16.053, 4.257, -4.013], [-10.033, 2.838, -4.013], [-6.02, 2.838, -4.013], [-2.007, 2.838, -4.013], [-18.06, 2.838, -4.013], [-14.047, 2.838, -4.013], [-10.033, 1.419, -2.007], [-6.02, 1.419, -2.007], [-2.007, 1.419, -2.007], [-18.06, 1.419, -2.007], [-14.047, 1.419, -2.007], [-8.027, 0.0, -2.007], [-4.013, 0.0, -2.007], [0.0, 0.0, -2.007], [-16.053, 0.0, -2.007], [-12.04, 0.0, -2.007], [-8.027, 4.257, 0.0], [-4.013, 4.257, 0.0], [0.0, 4.257, 0.0], [-16.053, 4.257, 0.0], [-12.04, 4.257, 0.0], [-6.02, 2.838, 0.0], [-2.007, 2.838, 0.0], [-18.06, 2.838, 0.0], [-14.047, 2.838, 0.0], [-10.033, 2.838, 0.0], [-6.02, 1.419, 2.007], [-2.007, 1.419, 2.007], [-18.06, 1.419, 2.007], [-14.047, 1.419, 2.007], [-10.033, 1.419, 2.007], [-4.013, 0.0, 2.007], [0.0, 0.0, 2.007], [-16.053, 0.0, 2.007], [-12.04, 0.0, 2.007], [-8.027, 0.0, 2.007], [-4.013, 4.257, 4.013], [0.0, 4.257, 4.013], [-16.053, 4.257, 4.013], [-12.04, 4.257, 4.013], [-8.027, 4.257, 4.013], [-2.007, 2.838, 4.013], [-18.06, 2.838, 4.013], [-14.047, 2.838, 4.013], [-10.033, 2.838, 4.013], [-6.02, 2.838, 4.013], [-2.007, 1.419, 6.02], [-18.06, 1.419, 6.02], [-14.047, 1.419, 6.02], [-10.033, 1.419, 6.02], [-6.02, 1.419, 6.02], [0.0, 0.0, 6.02], [-16.053, 0.0, 6.02], [-12.04, 0.0, 6.02], [-8.027, 0.0, 6.02], [-4.013, 0.0, 6.02], [-19.94, 4.051, 7.78], [-16.062, 4.402, 8.123], [-8.028, 4.292, 8.074], [-12.127, 4.27, 8.026], [-14.16, 2.857, 8.057], [-5.935, 2.904, 8.04], [-10.079, 2.878, 8.032], [-3.913, 4.394, 8.241], [-2.048, 2.731, 8.095], [-17.912, 2.621, 8.104], [-20.074, 2.154, 9.839], [-0.178, 5.09, 10.032], [-8.203, 5.772, 10.084], [-12.177, 5.827, 9.967], [-6.226, 1.613, 10.198], [-17.626, 4.392, 10.33], [-14.064, 1.72, 10.274], [-10.158, 1.673, 10.186], [-2.59, 4.109, 10.832], [-10.173, 4.271, 11.425], [-4.852, 5.454, 11.522], [-17.963, 2.08, 11.75], [-15.229, 5.522, 11.494], [-2.829, 1.299, 11.329], [-0.046, 3.697, 12.242], [-7.759, 2.963, 11.747], [-12.862, 4.484, 12.149], [-0.343, 0.769, 12.73], [-12.088, 1.818, 12.518], [-5.174, 2.806, 12.598], [-15.367, 2.774, 12.542], [-7.198, 5.641, 12.772], [-17.204, 5.64, 13.251], [-9.868, 6.164, 13.325], [-2.399, 2.722, 13.421], [-3.7, 5.708, 14.108], [-18.661, 2.987, 14.496], [-8.69, 2.946, 14.272], [-14.066, 5.706, 14.287], [-11.314, 4.179, 14.75], [-13.727, 2.803, 14.941], [-6.189, 1.486, 15.014], [-18.978, 5.856, 15.273], [-1.197, 4.578, 15.129], [-16.2, 1.612, 15.179], [-3.959, 2.904, 15.269], [-8.522, 5.748, 15.32], [-11.259, 1.379, 15.787], [-6.21, 4.348, 15.897], [-1.288, 1.679, 15.903], [-16.277, 4.339, 16.004], [-9.654, 4.16, 17.31], [-4.56, 1.314, 17.446], [-19.646, 4.191, 17.46], [-14.479, 1.359, 17.415], [-12.881, 4.435, 17.244], [-7.865, 1.735, 17.412], [-2.941, 4.479, 17.41], [-17.934, 1.649, 17.463], [-11.285, 1.496, 18.795], [-6.241, 4.364, 18.875], [-1.266, 1.496, 18.914], [-16.329, 4.33, 18.937], [-13.763, 2.977, 19.64], [-8.756, 5.77, 19.595], [-3.744, 2.923, 19.688], [-18.834, 5.756, 19.736], [-11.268, 4.332, 19.671], [-6.243, 1.546, 19.728], [-1.241, 4.325, 19.757], [-16.24, 1.485, 19.764], [-13.725, 5.783, 20.508], [-8.746, 2.957, 20.456], [-3.759, 5.754, 20.458], [-18.781, 2.905, 20.549], [-12.118, 2.841, 22.0], [-7.052, 5.648, 21.959], [-2.054, 2.785, 22.049], [-17.161, 5.565, 22.044], [-15.442, 3.041, 22.038], [-10.414, 5.954, 21.907], [-5.449, 3.084, 22.015], [-0.482, 5.852, 22.086]]}, "structure_relaxed_in_r2scan": {"lattice_angstrom": [[0.0, 5.676, 0.0], [-20.067, 0.0, 0.0], [5.09, 1.982, 39.678]], "species": ["Zr", "Zr", "Zr", "Zr", "Ga", "Ga", "Ga", "Ga", "Ga", "Ga", "Ga", "Ga", "Zr", "Zr", "Zr", "Zr", "Ge", "Zr", "Zr", "Ge", "Zr", "Zr", "Ge", "Zr", "Ge", "Zr", "Ge", "Ge", "Ge", "Ge", "Zr", "Ge", "Zr", "Ge", "Ge", "Zr", "Ge", "Ge", "Ge", "Ge", "Ge", "Ge", "Ge", "Ge", "Ge", "Ge", "Ge", "Ge", "Ge", "Ge", "Ge", "Ge", "Ge", "Ge", "Ge", "Ge", "Ge", "Ge", "Ge", "Ge", "Ge", "Ge", "Ge", "Ge", "Ge", "Ge", "Ge", "Ge", "Ge", "Ge", "Ge", "Ge", "Ge", "Ge", "Ge", "Ge", "Ge", "Ge", "Ge", "Ge", "Ge", "Ge", "Ge", "Ge", "Ge", "Ge", "Ge", "Ge", "Ge", "Ge", "Ge", "Ge", "Ge", "Ge", "Ge", "Ge", "Ge", "Ge", "Ge", "Ge", "Ge", "Ge", "Ge", "Ge", "Ge", "Ge", "Ge", "Ge", "Ge", "Ge", "Ge", "Ge", "Ge", "Ge", "Ge", "Ge", "Ge", "Ge", "Ge", "Ge", "Ge", "Ge", "Ge", "Ge", "Ge", "Ge", "Ge", "Ge", "Ge", "Ge", "Ge", "Ge", "Ge", "Ge", "Zr", "Ge", "Ge", "Ge", "Ge", "Zr", "Ge", "Ge", "Zr", "Zr", "Ge", "Ge", "Ge", "Ge", "Ge", "Ge", "Ge", "Zr", "Zr", "Zr", "Zr", "Zr", "Zr", "Ge", "Ge", "Zr", "Zr", "Zr", "Zr", "Ga", "Ga", "Ga", "Ga", "Ga", "Ga", "Ga", "Ga", "Zr", "Zr", "Zr", "Zr", "Zr", "Zr", "Zr", "Zr", "Zr", "Zr", "Zr", "Zr", "Zr", "Zr", "Zr", "Zr", "Ga", "Ga", "Ga", "Ga", "Ga", "Ga", "Ga", "Ga", "Zr", "Zr", "Zr", "Zr", "Zr", "Zr", "Zr", "Zr", "Zr", "Zr", "Zr", "Zr"], "cartesian_positions_angstrom": [[-8.876, 3.808, -16.465], [-18.851, 3.878, -16.394], [-3.953, 0.948, -16.246], [-13.852, 1.066, -16.305], [-11.449, 5.315, -15.525], [-16.369, 2.457, -15.627], [-1.436, 5.232, -15.555], [-8.881, 0.976, -15.366], [-13.742, 3.839, -15.419], [-3.891, 3.792, -15.386], [-6.447, 2.319, -15.357], [-18.836, 1.041, -15.31], [-16.113, 5.275, -14.871], [-6.395, 5.19, -14.752], [-1.422, 2.338, -14.85], [-11.291, 2.529, -14.541], [-8.926, 4.05, -13.794], [-18.102, 3.389, -13.532], [-14.815, 2.254, -13.235], [-10.563, 0.356, -13.119], [-3.024, 5.375, -13.144], [-13.126, 5.283, -13.008], [-0.598, 4.225, -13.076], [-5.06, 2.523, -12.916], [-17.405, 0.745, -12.81], [-8.135, 1.332, -12.496], [-5.446, 5.421, -12.22], [-2.491, 2.458, -12.273], [-15.753, 4.5, -12.122], [-12.436, 2.721, -11.998], [-20.028, 1.083, -12.133], [-7.344, 3.932, -11.738], [-10.205, 4.126, -11.284], [-19.067, 4.085, -11.07], [-14.184, 1.487, -10.462], [-17.094, 2.334, -10.54], [-10.165, 1.458, -10.302], [-5.835, 1.677, -10.182], [-12.256, 5.581, -10.149], [-1.828, 1.405, -10.075], [-3.972, 5.731, -10.039], [-7.921, 0.098, -9.93], [-16.52, 5.403, -9.931], [-19.192, 0.475, -9.608], [-14.042, 2.716, -8.159], [-19.962, 4.348, -8.004], [-10.062, 2.777, -8.115], [-1.952, 2.879, -8.073], [-18.126, 2.766, -8.02], [-12.09, 4.243, -8.075], [-3.997, 4.254, -8.063], [-6.024, 2.862, -8.023], [-8.05, 4.241, -8.004], [-16.038, 4.125, -7.926], [-14.047, 1.419, -6.02], [-10.033, 1.419, -6.02], [-6.02, 1.419, -6.02], [-2.007, 1.419, -6.02], [-18.06, 1.419, -6.02], [-12.04, 0.0, -6.02], [-8.027, 0.0, -6.02], [-4.013, 0.0, -6.02], [0.0, 0.0, -6.02], [-16.053, 0.0, -6.02], [-12.04, 4.257, -4.013], [-8.027, 4.257, -4.013], [-4.013, 4.257, -4.013], [0.0, 4.257, -4.013], [-16.053, 4.257, -4.013], [-10.033, 2.838, -4.013], [-6.02, 2.838, -4.013], [-2.007, 2.838, -4.013], [-18.06, 2.838, -4.013], [-14.047, 2.838, -4.013], [-10.033, 1.419, -2.007], [-6.02, 1.419, -2.007], [-2.007, 1.419, -2.007], [-18.06, 1.419, -2.007], [-14.047, 1.419, -2.007], [-8.027, 0.0, -2.007], [-4.013, 0.0, -2.007], [0.0, 0.0, -2.007], [-16.053, 0.0, -2.007], [-12.04, 0.0, -2.007], [-8.027, 4.257, 0.0], [-4.013, 4.257, 0.0], [0.0, 4.257, 0.0], [-16.053, 4.257, 0.0], [-12.04, 4.257, 0.0], [-6.02, 2.838, 0.0], [-2.007, 2.838, 0.0], [-18.06, 2.838, 0.0], [-14.047, 2.838, 0.0], [-10.033, 2.838, 0.0], [-6.02, 1.419, 2.007], [-2.007, 1.419, 2.007], [-18.06, 1.419, 2.007], [-14.047, 1.419, 2.007], [-10.033, 1.419, 2.007], [-4.013, 0.0, 2.007], [0.0, 0.0, 2.007], [-16.053, 0.0, 2.007], [-12.04, 0.0, 2.007], [-8.027, 0.0, 2.007], [-4.013, 4.257, 4.013], [0.0, 4.257, 4.013], [-16.053, 4.257, 4.013], [-12.04, 4.257, 4.013], [-8.027, 4.257, 4.013], [-2.007, 2.838, 4.013], [-18.06, 2.838, 4.013], [-14.047, 2.838, 4.013], [-10.033, 2.838, 4.013], [-6.02, 2.838, 4.013], [-2.007, 1.419, 6.02], [-18.06, 1.419, 6.02], [-14.047, 1.419, 6.02], [-10.033, 1.419, 6.02], [-6.02, 1.419, 6.02], [0.0, 0.0, 6.02], [-16.053, 0.0, 6.02], [-12.04, 0.0, 6.02], [-8.027, 0.0, 6.02], [-4.013, 0.0, 6.02], [-19.929, 4.061, 7.763], [-16.039, 4.438, 8.142], [-8.027, 4.263, 8.066], [-12.106, 4.28, 8.02], [-14.134, 2.87, 8.052], [-5.923, 2.878, 8.056], [-10.08, 2.854, 8.038], [-3.911, 4.418, 8.231], [-2.038, 2.74, 8.077], [-17.851, 2.668, 8.083], [-19.966, 2.042, 9.687], [-0.282, 5.039, 9.996], [-8.188, 5.747, 10.053], [-12.19, 5.85, 9.956], [-6.231, 1.562, 10.226], [-17.677, 4.454, 10.338], [-14.016, 1.805, 10.29], [-10.12, 1.663, 10.217], [-2.603, 3.912, 10.783], [-10.165, 4.258, 11.387], [-4.853, 5.336, 11.466], [-17.89, 1.972, 11.598], [-15.208, 5.608, 11.459], [-2.9, 1.222, 11.504], [0.018, 3.588, 12.061], [-7.762, 2.991, 11.707], [-12.839, 4.517, 12.082], [-0.378, 0.695, 12.635], [-12.009, 1.855, 12.527], [-5.186, 2.829, 12.664], [-15.397, 2.815, 12.57], [-7.153, 5.653, 12.782], [-17.175, 5.61, 13.208], [-9.86, 6.117, 13.325], [-2.29, 2.77, 13.475], [-3.751, 5.683, 14.104], [-18.68, 2.971, 14.355], [-8.697, 2.954, 14.219], [-14.033, 5.706, 14.248], [-11.285, 4.209, 14.713], [-13.751, 2.821, 14.934], [-6.187, 1.483, 14.999], [-18.999, 5.831, 15.208], [-1.2, 4.597, 15.099], [-16.198, 1.631, 15.121], [-3.942, 2.888, 15.272], [-8.513, 5.755, 15.318], [-11.287, 1.383, 15.76], [-6.208, 4.34, 15.844], [-1.293, 1.667, 15.922], [-16.319, 4.371, 15.931], [-9.62, 4.195, 17.301], [-4.551, 1.314, 17.426], [-19.68, 4.175, 17.416], [-14.518, 1.362, 17.394], [-12.853, 4.48, 17.186], [-7.868, 1.761, 17.37], [-2.92, 4.487, 17.364], [-17.953, 1.653, 17.376], [-11.234, 1.505, 18.73], [-6.236, 4.36, 18.817], [-1.263, 1.5, 18.858], [-16.301, 4.343, 18.821], [-13.714, 3.005, 19.545], [-8.724, 5.779, 19.543], [-3.74, 2.929, 19.618], [-18.822, 5.77, 19.636], [-11.289, 4.349, 19.613], [-6.248, 1.54, 19.673], [-1.264, 4.314, 19.706], [-16.282, 1.499, 19.671], [-13.762, 5.806, 20.425], [-8.769, 2.962, 20.431], [-3.762, 5.754, 20.445], [-18.788, 2.914, 20.487], [-12.078, 2.811, 21.897], [-7.068, 5.639, 21.898], [-2.108, 2.788, 21.981], [-17.15, 5.561, 21.926], [-15.388, 3.04, 21.915], [-10.355, 5.954, 21.835], [-5.421, 3.082, 21.96], [-0.466, 5.889, 21.962]]}}, {"contact_face": "(100)", "contact_strains_percent": [4.5, -0.2], "area_angstrom2": 113.9, "formula": "Ga18Ge130Zr52", "electron_barrier_eV": 0.65, "hole_barrier_eV": -0.0, "interface_energy_J_per_m2": -0.07, "rough_electron_barriers_at_the_semiconductors_upper_and_lower_faces_from_the_field_in_its_middle_eV": [0.73, 0.58], "k_mesh": [6, 2, 1], "largest_force_eV_per_angstrom": 0.068, "relaxation_settled": true, "thickest_mixed_layer_angstrom": 3.0, "contact_atoms": 70, "contact_atoms_over_3.6_angstrom_from_the_semiconductors": 42, "structure_from_the_learned_potential": {"lattice_angstrom": [[0.0, 5.676, 0.0], [-20.067, 0.0, 0.0], [6.828, -0.471, 38.348]], "species": ["Ga", "Ga", "Ga", "Ga", "Ga", "Ga", "Zr", "Zr", "Zr", "Zr", "Zr", "Zr", "Zr", "Zr", "Zr", "Zr", "Zr", "Zr", "Ge", "Ge", "Ge", "Ge", "Ge", "Ge", "Ge", "Ge", "Ge", "Ge", "Zr", "Zr", "Ge", "Ge", "Ge", "Ge", "Ge", "Ge", "Ge", "Ge", "Ge", "Ge", "Ge", "Ge", "Ge", "Ge", "Ge", "Ge", "Ge", "Ge", "Ge", "Ge", "Ge", "Ge", "Ge", "Ge", "Ge", "Ge", "Ge", "Ge", "Ge", "Ge", "Ge", "Ge", "Ge", "Ge", "Ge", "Ge", "Ge", "Ge", "Ge", "Ge", "Ge", "Ge", "Ge", "Ge", "Ge", "Ge", "Ge", "Ge", "Ge", "Ge", "Ge", "Ge", "Ge", "Ge", "Ge", "Ge", "Ge", "Ge", "Ge", "Ge", "Ge", "Ge", "Ge", "Ge", "Ge", "Ge", "Ge", "Ge", "Ge", "Ge", "Ge", "Ge", "Ge", "Ge", "Ge", "Ge", "Ge", "Ge", "Ge", "Ge", "Ge", "Ge", "Ge", "Ge", "Ge", "Ge", "Ge", "Ge", "Ge", "Ge", "Ge", "Ge", "Ge", "Ge", "Ge", "Ge", "Ge", "Ge", "Ge", "Ge", "Ge", "Zr", "Ge", "Ge", "Ge", "Ge", "Ge", "Ge", "Ge", "Zr", "Ge", "Ge", "Ge", "Ge", "Ge", "Ge", "Ge", "Ge", "Ge", "Ge", "Ge", "Ge", "Zr", "Zr", "Zr", "Zr", "Zr", "Zr", "Zr", "Zr", "Zr", "Zr", "Zr", "Zr", "Ga", "Ga", "Ga", "Ga", "Ga", "Ga", "Zr", "Zr", "Zr", "Zr", "Zr", "Zr", "Zr", "Zr", "Zr", "Zr", "Zr", "Zr", "Ga", "Ga", "Ga", "Ga", "Ga", "Ga", "Zr", "Zr", "Zr", "Zr", "Zr", "Zr", "Zr", "Zr", "Zr", "Zr", "Zr", "Zr"], "cartesian_positions_angstrom": [[-1.377, 3.579, -15.948], [-1.404, 0.764, -15.958], [-8.06, 3.538, -15.894], [-8.013, 0.721, -15.912], [-14.778, 0.729, -15.841], [-14.748, 3.583, -15.801], [-10.404, 2.103, -15.124], [-19.092, 5.041, -15.121], [-12.451, 5.004, -14.999], [-5.726, 4.863, -14.908], [-17.039, 2.226, -14.946], [-3.733, 2.215, -14.89], [-0.164, 2.176, -13.796], [-9.267, 5.01, -13.747], [-2.481, 4.991, -13.705], [-6.975, 2.102, -13.576], [-15.778, 5.08, -13.463], [-13.732, 2.027, -13.484], [-11.435, 3.475, -12.941], [-18.083, 3.752, -12.854], [-18.087, 0.75, -12.88], [-11.417, 0.761, -12.83], [-4.721, 0.662, -12.753], [-7.017, 4.812, -12.34], [-2.377, 2.348, -12.356], [-0.192, 4.876, -12.312], [-9.324, 2.314, -12.276], [-13.502, 4.604, -12.046], [-4.735, 3.517, -11.756], [-16.166, 2.32, -11.555], [-15.966, 5.408, -10.318], [-14.009, 1.535, -10.147], [-6.002, 1.604, -10.125], [-12.177, 5.629, -10.096], [-9.983, 1.285, -10.1], [-7.863, 5.634, -10.101], [-4.077, -0.035, -10.072], [-18.067, 1.322, -10.0], [-2.112, 1.434, -10.026], [-0.063, 0.035, -9.99], [-16.032, 4.281, -8.076], [-10.019, 2.809, -8.088], [-14.053, 2.823, -8.037], [-18.038, 2.827, -8.033], [-7.999, 4.244, -8.047], [-12.047, 4.231, -8.036], [-4.044, 4.272, -8.005], [-0.015, 4.226, -8.032], [-6.019, 2.839, -7.999], [-2.046, 2.857, -8.021], [-14.047, 1.419, -6.02], [-10.033, 1.419, -6.02], [-6.02, 1.419, -6.02], [-2.007, 1.419, -6.02], [-18.06, 1.419, -6.02], [-12.04, 0.0, -6.02], [-8.027, 0.0, -6.02], [-4.013, 0.0, -6.02], [0.0, 0.0, -6.02], [-16.053, 0.0, -6.02], [-12.04, 4.257, -4.013], [-8.027, 4.257, -4.013], [-4.013, 4.257, -4.013], [0.0, 4.257, -4.013], [-16.053, 4.257, -4.013], [-10.033, 2.838, -4.013], [-6.02, 2.838, -4.013], [-2.007, 2.838, -4.013], [-18.06, 2.838, -4.013], [-14.047, 2.838, -4.013], [-10.033, 1.419, -2.007], [-6.02, 1.419, -2.007], [-2.007, 1.419, -2.007], [-18.06, 1.419, -2.007], [-14.047, 1.419, -2.007], [-8.027, 0.0, -2.007], [-4.013, 0.0, -2.007], [0.0, 0.0, -2.007], [-16.053, 0.0, -2.007], [-12.04, 0.0, -2.007], [-8.027, 4.257, 0.0], [-4.013, 4.257, 0.0], [0.0, 4.257, 0.0], [-16.053, 4.257, 0.0], [-12.04, 4.257, 0.0], [-6.02, 2.838, 0.0], [-2.007, 2.838, 0.0], [-18.06, 2.838, 0.0], [-14.047, 2.838, 0.0], [-10.033, 2.838, 0.0], [-6.02, 1.419, 2.007], [-2.007, 1.419, 2.007], [-18.06, 1.419, 2.007], [-14.047, 1.419, 2.007], [-10.033, 1.419, 2.007], [-4.013, 0.0, 2.007], [0.0, 0.0, 2.007], [-16.053, 0.0, 2.007], [-12.04, 0.0, 2.007], [-8.027, 0.0, 2.007], [-4.013, 4.257, 4.013], [0.0, 4.257, 4.013], [-16.053, 4.257, 4.013], [-12.04, 4.257, 4.013], [-8.027, 4.257, 4.013], [-2.007, 2.838, 4.013], [-18.06, 2.838, 4.013], [-14.047, 2.838, 4.013], [-10.033, 2.838, 4.013], [-6.02, 2.838, 4.013], [-2.007, 1.419, 6.02], [-18.06, 1.419, 6.02], [-14.047, 1.419, 6.02], [-10.033, 1.419, 6.02], [-6.02, 1.419, 6.02], [0.0, 0.0, 6.02], [-16.053, 0.0, 6.02], [-12.04, 0.0, 6.02], [-8.027, 0.0, 6.02], [-4.013, 0.0, 6.02], [-16.029, 4.233, 7.99], [-8.106, 4.356, 8.078], [-18.106, 2.921, 7.962], [-13.94, 2.893, 8.006], [-11.821, 4.192, 8.042], [-20.178, 4.253, 8.111], [-6.088, 2.946, 7.939], [-3.945, 4.23, 8.036], [-9.926, 2.628, 8.184], [-4.929, -0.026, 9.9], [-2.031, 2.599, 8.301], [-9.73, 0.251, 9.698], [-7.016, 1.42, 9.707], [-13.847, 1.272, 9.835], [-15.993, 0.098, 9.881], [-17.96, 1.579, 9.996], [-6.384, 3.833, 10.869], [-19.787, 5.582, 10.309], [-12.41, 5.008, 10.409], [-2.35, 0.73, 10.557], [-2.361, 3.608, 11.516], [-8.824, 4.613, 11.914], [-6.727, 1.386, 12.242], [-0.404, 1.888, 12.082], [-15.833, 4.629, 12.056], [-13.477, 1.922, 12.142], [-11.115, 0.393, 12.291], [-18.058, 3.07, 12.184], [-11.146, 3.083, 12.378], [-4.392, 0.252, 12.539], [-4.585, 3.026, 12.613], [-18.08, 0.206, 12.595], [-0.314, 4.602, 13.178], [-13.406, 4.593, 13.231], [-6.743, 4.457, 13.611], [-9.019, 1.694, 13.489], [-15.856, 1.711, 13.364], [-2.414, 1.699, 13.783], [-10.239, 4.542, 14.62], [-19.063, 1.781, 14.61], [-12.253, 1.646, 14.662], [-3.565, 4.484, 14.801], [-5.566, 1.64, 14.882], [-16.984, 4.435, 14.686], [-7.955, 3.087, 15.76], [-7.946, 0.26, 15.748], [-14.593, 3.117, 15.559], [-14.638, 0.262, 15.561], [-1.16, 0.17, 15.7], [-1.179, 3.223, 15.726], [-12.354, 4.552, 16.693], [-5.674, 4.526, 16.848], [-18.972, 4.505, 16.797], [-10.225, 1.638, 16.757], [-3.462, 1.67, 16.86], [-16.899, 1.685, 16.685], [-13.571, 1.674, 17.905], [-6.902, 1.666, 18.083], [-0.158, 1.688, 17.963], [-15.664, 4.523, 17.914], [-8.99, 4.525, 18.062], [-2.255, 4.529, 18.055], [-17.918, 3.071, 19.029], [-11.3, 3.108, 18.995], [-4.576, 3.092, 19.08], [-17.929, 0.282, 19.054], [-11.298, 0.267, 19.038], [-4.58, 0.258, 19.101], [-15.637, 1.699, 20.057], [-8.994, 1.714, 20.159], [-2.244, 1.676, 20.096], [-13.598, 4.522, 20.055], [-6.886, 4.494, 20.168], [-0.143, 4.475, 20.124], [-16.893, 4.47, 21.33], [-10.175, 4.495, 21.284], [-3.488, 4.495, 21.323], [-19.013, 1.72, 21.347], [-12.34, 1.722, 21.29], [-5.706, 1.691, 21.325]]}, "structure_relaxed_in_r2scan": {"lattice_angstrom": [[0.0, 5.676, 0.0], [-20.067, 0.0, 0.0], [6.841, -0.463, 38.336]], "species": ["Ga", "Ga", "Ga", "Ga", "Ga", "Ga", "Zr", "Zr", "Zr", "Zr", "Zr", "Zr", "Zr", "Zr", "Zr", "Zr", "Zr", "Zr", "Ge", "Ge", "Ge", "Ge", "Ge", "Ge", "Ge", "Ge", "Ge", "Ge", "Zr", "Zr", "Ge", "Ge", "Ge", "Ge", "Ge", "Ge", "Ge", "Ge", "Ge", "Ge", "Ge", "Ge", "Ge", "Ge", "Ge", "Ge", "Ge", "Ge", "Ge", "Ge", "Ge", "Ge", "Ge", "Ge", "Ge", "Ge", "Ge", "Ge", "Ge", "Ge", "Ge", "Ge", "Ge", "Ge", "Ge", "Ge", "Ge", "Ge", "Ge", "Ge", "Ge", "Ge", "Ge", "Ge", "Ge", "Ge", "Ge", "Ge", "Ge", "Ge", "Ge", "Ge", "Ge", "Ge", "Ge", "Ge", "Ge", "Ge", "Ge", "Ge", "Ge", "Ge", "Ge", "Ge", "Ge", "Ge", "Ge", "Ge", "Ge", "Ge", "Ge", "Ge", "Ge", "Ge", "Ge", "Ge", "Ge", "Ge", "Ge", "Ge", "Ge", "Ge", "Ge", "Ge", "Ge", "Ge", "Ge", "Ge", "Ge", "Ge", "Ge", "Ge", "Ge", "Ge", "Ge", "Ge", "Ge", "Ge", "Ge", "Ge", "Ge", "Zr", "Ge", "Ge", "Ge", "Ge", "Ge", "Ge", "Ge", "Zr", "Ge", "Ge", "Ge", "Ge", "Ge", "Ge", "Ge", "Ge", "Ge", "Ge", "Ge", "Ge", "Zr", "Zr", "Zr", "Zr", "Zr", "Zr", "Zr", "Zr", "Zr", "Zr", "Zr", "Zr", "Ga", "Ga", "Ga", "Ga", "Ga", "Ga", "Zr", "Zr", "Zr", "Zr", "Zr", "Zr", "Zr", "Zr", "Zr", "Zr", "Zr", "Zr", "Ga", "Ga", "Ga", "Ga", "Ga", "Ga", "Zr", "Zr", "Zr", "Zr", "Zr", "Zr", "Zr", "Zr", "Zr", "Zr", "Zr", "Zr"], "cartesian_positions_angstrom": [[-1.424, 3.594, -15.961], [-1.439, 0.737, -15.958], [-8.037, 3.606, -15.896], [-8.011, 0.707, -15.903], [-14.807, 0.75, -15.806], [-14.8, 3.575, -15.8], [-10.35, 2.18, -15.114], [-19.154, 5.02, -15.083], [-12.527, 4.97, -14.991], [-5.732, 4.916, -14.844], [-17.101, 2.217, -14.989], [-3.743, 2.196, -14.914], [-0.244, 2.174, -13.835], [-9.28, 5.052, -13.765], [-2.535, 4.978, -13.7], [-7.035, 2.124, -13.593], [-15.788, 5.061, -13.473], [-13.81, 2.078, -13.435], [-11.447, 3.493, -12.884], [-18.117, 3.702, -12.787], [-18.103, 0.763, -12.849], [-11.468, 0.788, -12.892], [-4.741, 0.732, -12.744], [-7.071, 4.758, -12.287], [-2.454, 2.376, -12.328], [-0.228, 4.888, -12.32], [-9.327, 2.326, -12.22], [-13.576, 4.588, -11.945], [-4.785, 3.539, -11.659], [-16.2, 2.273, -11.481], [-15.924, 5.477, -10.213], [-13.988, 1.579, -10.122], [-6.025, 1.572, -10.118], [-12.169, 5.672, -10.073], [-9.969, 1.284, -10.055], [-7.869, 5.613, -10.074], [-4.016, 0.007, -10.083], [-18.095, 1.27, -9.955], [-2.07, 1.476, -10.023], [-0.088, -0.002, -9.98], [-16.044, 4.261, -8.042], [-10.017, 2.811, -8.063], [-14.046, 2.847, -8.016], [-18.053, 2.82, -8.028], [-7.998, 4.238, -8.029], [-12.035, 4.248, -8.037], [-4.034, 4.28, -8.011], [-0.02, 4.22, -8.011], [-6.012, 2.842, -7.996], [-2.045, 2.859, -8.004], [-14.047, 1.419, -6.02], [-10.033, 1.419, -6.02], [-6.02, 1.419, -6.02], [-2.007, 1.419, -6.02], [-18.06, 1.419, -6.02], [-12.04, 0.0, -6.02], [-8.027, 0.0, -6.02], [-4.013, 0.0, -6.02], [0.0, 0.0, -6.02], [-16.053, 0.0, -6.02], [-12.04, 4.257, -4.013], [-8.027, 4.257, -4.013], [-4.013, 4.257, -4.013], [0.0, 4.257, -4.013], [-16.053, 4.257, -4.013], [-10.033, 2.838, -4.013], [-6.02, 2.838, -4.013], [-2.007, 2.838, -4.013], [-18.06, 2.838, -4.013], [-14.047, 2.838, -4.013], [-10.033, 1.419, -2.007], [-6.02, 1.419, -2.007], [-2.007, 1.419, -2.007], [-18.06, 1.419, -2.007], [-14.047, 1.419, -2.007], [-8.027, 0.0, -2.007], [-4.013, 0.0, -2.007], [0.0, 0.0, -2.007], [-16.053, 0.0, -2.007], [-12.04, 0.0, -2.007], [-8.027, 4.257, 0.0], [-4.013, 4.257, 0.0], [0.0, 4.257, 0.0], [-16.053, 4.257, 0.0], [-12.04, 4.257, 0.0], [-6.02, 2.838, 0.0], [-2.007, 2.838, 0.0], [-18.06, 2.838, 0.0], [-14.047, 2.838, 0.0], [-10.033, 2.838, 0.0], [-6.02, 1.419, 2.007], [-2.007, 1.419, 2.007], [-18.06, 1.419, 2.007], [-14.047, 1.419, 2.007], [-10.033, 1.419, 2.007], [-4.013, 0.0, 2.007], [0.0, 0.0, 2.007], [-16.053, 0.0, 2.007], [-12.04, 0.0, 2.007], [-8.027, 0.0, 2.007], [-4.013, 4.257, 4.013], [0.0, 4.257, 4.013], [-16.053, 4.257, 4.013], [-12.04, 4.257, 4.013], [-8.027, 4.257, 4.013], [-2.007, 2.838, 4.013], [-18.06, 2.838, 4.013], [-14.047, 2.838, 4.013], [-10.033, 2.838, 4.013], [-6.02, 2.838, 4.013], [-2.007, 1.419, 6.02], [-18.06, 1.419, 6.02], [-14.047, 1.419, 6.02], [-10.033, 1.419, 6.02], [-6.02, 1.419, 6.02], [0.0, 0.0, 6.02], [-16.053, 0.0, 6.02], [-12.04, 0.0, 6.02], [-8.027, 0.0, 6.02], [-4.013, 0.0, 6.02], [-16.021, 4.27, 8.002], [-8.118, 4.352, 8.072], [-18.058, 2.915, 7.948], [-13.968, 2.887, 8.014], [-11.859, 4.196, 8.078], [-20.109, 4.228, 8.076], [-6.124, 2.928, 7.943], [-3.977, 4.177, 7.991], [-9.93, 2.636, 8.198], [-4.808, 0.01, 9.834], [-2.019, 2.622, 8.254], [-9.701, 0.258, 9.654], [-6.973, 1.338, 9.718], [-13.905, 1.31, 9.879], [-16.037, 0.115, 9.916], [-17.999, 1.578, 9.978], [-6.231, 3.847, 10.89], [-19.976, 5.756, 10.131], [-12.498, 5.054, 10.439], [-2.397, 1.021, 10.603], [-2.183, 3.643, 11.456], [-8.711, 4.665, 11.86], [-6.72, 1.398, 12.26], [-0.479, 1.913, 12.298], [-15.832, 4.605, 12.077], [-13.451, 1.977, 12.174], [-11.075, 0.38, 12.308], [-18.103, 3.002, 12.205], [-11.078, 3.05, 12.406], [-4.394, 0.302, 12.641], [-4.472, 3.081, 12.604], [-18.138, 0.17, 12.614], [-0.431, 4.696, 13.311], [-13.419, 4.592, 13.286], [-6.751, 4.459, 13.691], [-8.955, 1.645, 13.597], [-15.818, 1.685, 13.443], [-2.447, 1.772, 13.98], [-10.253, 4.533, 14.69], [-19.083, 1.788, 14.731], [-12.284, 1.622, 14.691], [-3.6, 4.563, 14.933], [-5.62, 1.705, 14.954], [-16.949, 4.44, 14.721], [-7.971, 3.114, 15.833], [-7.939, 0.232, 15.835], [-14.577, 3.124, 15.614], [-14.62, 0.233, 15.614], [-1.193, 0.211, 15.852], [-1.179, 3.3, 15.857], [-12.319, 4.54, 16.742], [-5.665, 4.514, 16.936], [-18.956, 4.55, 16.851], [-10.224, 1.651, 16.787], [-3.511, 1.735, 16.923], [-16.882, 1.664, 16.699], [-13.571, 1.677, 17.953], [-6.922, 1.692, 18.142], [-0.169, 1.723, 18.04], [-15.653, 4.538, 17.979], [-9.011, 4.513, 18.12], [-2.31, 4.564, 18.156], [-17.915, 3.076, 19.05], [-11.297, 3.09, 19.039], [-4.594, 3.092, 19.173], [-17.92, 0.33, 19.064], [-11.293, 0.284, 19.054], [-4.599, 0.31, 19.156], [-15.639, 1.706, 20.065], [-9.011, 1.693, 20.16], [-2.234, 1.688, 20.154], [-13.592, 4.533, 20.043], [-6.881, 4.54, 20.198], [-0.113, 4.532, 20.096], [-16.915, 4.51, 21.332], [-10.222, 4.524, 21.326], [-3.51, 4.538, 21.365], [-19.014, 1.728, 21.373], [-12.365, 1.711, 21.309], [-5.684, 1.699, 21.399]]}}], "notes_on_the_results": {"notes": ["at hole barriers under 0.02 eV the Fermi level is inside r²SCAN's own valence band, whose holes may hold the barrier up", "in all of its cells the two crystals have mixed, so the interface isn't abrupt: the barrier there is that of the mixed layer found, and not of the contact's own crystal and face, and the interface energy includes the heat of that reaction, as far as this thin cell and short search let it go", "the search could add or remove atoms at the chemical potentials given, as if from a reservoir, and the interface energy includes what that gained; had the two crystals been their only source, with pure elements left over, the same cells would give 0.06 J/m², or less if those elements reacted in turn"]}, "run_times": ["structure search with the learned potential PET-MAD, 7 runs (200 to 232 atoms): 538 to 1,398 s each on 16 vCPUs (AMD EPYC, Intel Xeon).", "r²SCAN relaxation in our DFT code, 3 runs (200 to 209 atoms): 240 to 583 s each on 60 vCPUs (AMD EPYC, Intel Xeon).", "r²SCAN single point in our DFT code (209 atoms): 619 s on 60 vCPUs (AMD EPYC).", "r²SCAN single point in our DFT code, 2 runs (200 to 207 atoms): 320 to 746 s each on 60 vCPUs (AMD EPYC, Intel Xeon)."]}